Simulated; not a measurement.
{"formula": "ZnO", "space_group": "F-43m", "property": "dielectric response", "method": {"name": "r²SCAN perturbation theory, at 0 K", "program": "dft", "known_error": "In our tests against measurements, in r²SCAN, electronic permittivities of main-group and closed-shell compounds were typically 4% too high (65 crystals), and static ones under 20 were 4% off (85, mostly measured at room temperature)."}, "notes": ["In our tests on crystals that have gaps under 1.5 eV and no Pb or Bi, the electronic permittivity was up to 40% off.", "The indices and the reflectance, at normal incidence, hold well below the gap and above the vibrations, and the polarisability is by Clausius and Mossotti's relation.", "The listed frequencies are harmonic, at Γ and transverse, with each degenerate set given once. Stability away from Γ wasn't calculated.", "The static permittivity is for a cell that keeps its shape, so it leaves out any part from a piezoelectric strain.", "The remaining notes are on the crystal's structure and ground state.", "A real form can lie above another if it is made at high pressure or temperature. DFT can also misrank two forms, as r²SCAN puts rutile above anatase, and hcp Co above bcc.", "The gap of an oxide of Zn, Cd, In or tetravalent Sn in r²SCAN is often half the real one."], "caution": "The crystal's structure or ground state is in some doubt; see the notes after the results.", "structure": {"cell": {"a": 4.553}, "sites": [["Zn", "4a", 0, 0, 0], ["O", "4c", 0.25, 0.25, 0.25]], "relaxed_in": "r²SCAN", "starting_structure": "a calculated one from the Materials Project"}, "values": {"static_permittivity": 9.26, "electronic_permittivity": 4.51, "ionic_permittivity": 4.75, "refractive_index": 2.12, "principal_refractive_indices": [2.123, 2.123, 2.123], "birefringence": 0.0, "reflectance_below_the_gap": 0.129, "electronic_polarisability_Å3_per_formula_unit": 3.04, "static_permittivity_tensor": [[9.26, 0, 0], [0, 9.26, 0], [0, 0, 9.26]], "electronic_permittivity_tensor": [[4.51, 0, 0], [0, 4.51, 0], [0, 0, 4.51]], "born_charges_e": [{"site": "Zn", "mean": 2.11}, {"site": "O", "mean": -2.11}], "infrared_active_frequencies_cm-1": [390], "permittivity_that_each_adds": [4.75], "other_optical_frequencies_cm-1": [], "highest_polar_longitudinal_frequency_cm-1": 559}, "measured": ["Measured on ZnO (P63mc): electronic permittivity 3.7.", "Measured on ZnO (P63mc): electronic permittivity 3.73.", "Measured on ZnO (P63mc): highest zone-centre phonon 552 cm⁻¹ (the silent B1 mode, at 10 K, by inelastic neutron scattering, on a single crystal).", "Measured on ZnO (P63mc): refractive index 2.029 (at 589 nm).", "Measured on ZnO (wurtzite, P63mc): refractive index 2.029 (one of two listed values).", "Measured on ZnO (zincite, P63mc): refractive index 2.013 (at 589 nm).", "Measured on ZnO (zincite, P63mc): size of the birefringence 0.016 (at 589 nm, natural crystal, 99.63% ZnO).", "Measured on ZnO (hexagonal, P63mc): size of the birefringence 0.016 (at 589 nm).", "Measured on ZnO (wurtzite, P63mc): static permittivity 8.5 (averaged).", "Measured on ZnO (P63mc): static permittivity 9 (300 K, bulk material).", "Measured on ZnO (wurtzite, P63mc): zone-centre LO phonon 574 cm⁻¹ (A1, bulk, Raman).", "Measured on ZnO (P63mc): zone-centre LO phonon 575 cm⁻¹ (A1, approximate, 0.2-0.8 at.% Mn-implanted, annealed at 700 °C, Raman scattering).", "Measured on ZnO (wurtzite, P63mc): zone-centre LO phonon 574 cm⁻¹ (A1, bulk sample, Raman spectroscopy)."], "ground_state": {"method": "r²SCAN", "program": "dft", "energy_above_hull_meV_per_atom": 9, "magnetic_order": "none"}, "notes_on_the_results": {"notes": ["The ions' part of the static permittivity comes from the vibration at 390 cm⁻¹, whose kinetic energy is 80% O and 20% Zn.", "The remaining notes are on the crystal's structure and ground state.", "The crystal lies 9 meV per atom above another structure of this formula, a measured one (COD 2300450) in space group P6_3mc."]}, "run_times": {"this_property": ["r²SCAN DFPT Γ-point phonons, permittivity and Born charges with their ground state (2 atoms, 10×10×10 k-mesh, 10×10×10 k-mesh for the field's response in a reduced basis): 17 s on 4 vCPUs (AMD EPYC)."]}}